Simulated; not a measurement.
{"formula": "PtBi3", "space_group": "P2_1/m", "property": "orbital make-up of the electronic states", "method": {"name": "r²SCAN+rVV10, with Löwdin's projections of the states", "program": "our DFT code", "known_error": "In our tests on 61 crystals, our DFT code and VASP agreed within 0.05 eV on a centre and 1 point on a share nine times in ten, but another choice of orbitals often changes a share by 10 to 60% of itself, and typically moves a centre by 0.1 eV, or by 0.3 for an early metal's d and 0.7 for a metal's p."}, "notes": ["Our DFT code projects the states on free atoms' orbitals, made orthogonal by Löwdin's method, and our own script averages over energy, so counts and shares are approximate.", "A shell's centre is the mean energy of the middle 80% of its filled states, over all its element's atoms, and its marks are the means around their 10% and 90% points. Its count includes its share of the bonds, so a formally empty shell has one too.", "Energies are from the Fermi level, and states are counted down to −12 eV, or −17 for Bi 6s and Bi 6p. A shell may have gaps between its marks, so its centre is a mean and needn't be a level. Weight in a distant band can pull a mark far out, and the centre too.", "Densities of states are of both spins, and are converged to about 5%, except beside narrow peaks and in dips. Those at the Fermi level are averaged over about 0.1 eV, so beside a steep edge they take in its tail.", "The rest of the states lies in shells that aren't named, such as most elements' outer s, or in no orbital, as between the atoms. Most metals' empty p shells aren't projected on, so their neighbours' counts and shares take in part of that weight.", "These states are calculated without spin–orbit coupling, which would split Bi 6p and Pt 5d."], "values": {"filled_shells": {"Pt 5d": {"electrons_per_atom": 9.0, "centre_eV": -3.54, "lower_mark_eV": -4.9, "upper_mark_eV": -1.8}, "Bi 6s": {"electrons_per_atom": 1.9, "centre_eV": -10.91, "lower_mark_eV": -12.6, "upper_mark_eV": -5.4}, "Bi 6p": {"electrons_per_atom": 3.1, "centre_eV": -3.04, "lower_mark_eV": -6.8, "upper_mark_eV": -0.6}}, "states_at_the_fermi_level_per_eV_per_atom": 0.4, "mean_states_per_eV_per_atom_in_ranges_from_the_fermi_level": {"−1.5 to 0 eV": 0.56, "−0.3 to 0 eV": 0.42, "0 to 0.3 eV": 0.43, "0 to 1.5 eV": 0.43}, "shares_at_the_fermi_level_percent": {"Bi 6p": 77, "Pt 5d": 12, "Bi 6s": 5, "the rest": 5}, "states_at_the_fermi_level_per_eV_per_atom_of_its_element": {"Pt 5d": 0.19, "Bi 6s": 0.028, "Bi 6p": 0.41}}, "structure": {"cell": {"a": 6.65, "b": 3.631, "c": 9.577, "beta": 106.34}, "sites": [["Pt", "2e", 0.2375, 0.25, 0.1742], ["Bi", "2e", 0.4171, 0.25, 0.6951], ["Bi", "2e", 0.8022, 0.25, 0.0525], ["Bi", "2e", 0.8374, 0.25, 0.6126]], "relaxed_in": "r²SCAN+rVV10", "starting_structure": "a calculated one from the Alexandria database"}, "ground_state": {"method": "r²SCAN+rVV10", "program": "our DFT code", "energy_above_hull_meV_per_atom": 107, "magnetic_order": "none"}, "notes_on_the_results": {"notes": ["Within 1.5 eV of the Fermi level the density of states, per eV and atom and averaged over about 0.1 eV, is highest (0.66) at the lower end of that range. Within 1.5 eV of the Fermi level it is lowest (0.39) at +0.45 eV."]}, "run_times": {"this_property": ["Our DFT code, r²SCAN+rVV10 single point with density of states (8 atoms, 240 k-points, 1,386-point k-mesh for the density of states): 58 s on 16 vCPUs (Intel Xeon)."]}}